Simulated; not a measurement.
{"title": "H₂O replacing H on (*N)₂(*NH)SiH, on β-Si₃N₄(0001) with 6.0 Si–H and 6.0 NH per nm²", "sort": "exchange of an end group", "process": "chemical etching, by neutral molecules or atoms in a vacuum, with no ions, light or solvent", "equation": "(*N)₂(*NH)SiH + H₂O(g) → (*N)₂(*NH)Si(OH) + H₂(g)", "notation": "A star marks an atom that is bound to the rest of the solid, a dot a dangling bond, and (g) one molecule or atom in the gas.", "surface": "β-Si₃N₄(0001) with 6.0 Si–H and 6.0 NH per nm².", "molecules": ["H₂O, water"], "series": [{"series": "A molecule breaks one of a surface atom's bonds (the proton's relay: none; the surface: β-Si₃N₄(0001) with 6.0 Si–H and 6.0 NH per nm²; the site: 1; the bond: to H; the atom's end groups: H; the atom's bonds to the solid: 3)", "what_changes": "the etchant", "here": "H₂O"}, {"series": "A molecule breaks one of a surface atom's bonds (the etchant: H₂O; the proton's relay: none; the atom's end groups: H; the atom's bonds to the solid: 3; the kind of bond: an end group's)", "what_changes": "the surface and its site", "here": "β-Si₃N₄(0001) with 6.0 Si–H and 6.0 NH per nm²; site 1; (*N)₂(*NH)SiH; bond to H"}], "method": {"slab": "The slab was cut from the bulk crystal, with five atomic planes. Its lowest layers are held at the bulk's places, and their cut bonds are capped with H. Its top was annealed with the learned potential PET-MAD-S 1.6, and r²SCAN+rVV10 then chose among several forms. For this record DFT relaxed all but the 60 held atoms of the slab's 141 (Si₄₅N₆₀H₃₆), in a periodic cell of 13.16 by 13.16 Å at 120° (1.50 nm²) that is 22.5 Å high. The cell's sides and the held atoms' places were set beforehand, with our DFT code, another plane-wave PAW code.", "dft": "Plane-wave PAW DFT in VASP 6.6.1, with a cutoff of 500 eV, the Γ point alone, Gaussian smearing of 0.01 eV and a dipole correction. Each gas is one molecule in a box, at the same cutoff. The PAW datasets are VASP's H_GW, N_GW_new, O_GW_new and Si, whose projectors are applied in real space on slabs. Structures were converged on r²SCAN+rVV10's own forces, to 0.03 eV/Å unless a doubt says otherwise, by our optimiser, in which a learned potential only chooses the next point. Each energy is then a single point from a fresh start, with its total moment held at a whole number. Where a closed shell on a slab had orbitals that polarise easily, or a narrow gap, a start with opposed moments was tried too, and a triplet if that won, if the gap was narrow or, in r²SCAN+rVV10, if one atom had filled and empty levels close together. A molecule with a small gap was tried at other total moments. Other methods began from r²SCAN+rVV10's moments, and on a slab kept an open shell's total. The lowest state is given, and that search can miss a lower one. The values in HSE06-D3(BJ), rev-vdW-DF2 and RPBE are such single points on r²SCAN+rVV10's structures, and not those methods' own minima or saddles. RPBE has no dispersion term, so can put a state that dispersion binds, as it does a large adsorbed molecule, far too high. Short launches in RPBE start each run, seed its spins, and print the charges of r²SCAN+rVV10's orbitals, which they then hold still. Their energies and forces, of which VASP can warn, aren't used. HSE06's exact exchange is on VASP's coarser grid (PRECFOCK = Fast), which by an estimate puts about 1% of such cases off by 0.02 to 0.05 eV, or over 10% of a small value.", "search": "Paths were searched with the potential PET-MAD (PET-MAD-S 1.6, learned from r²SCAN without spin), with D3(BJ) added. From 1 choice of reacting atoms it relaxed 112 poses with the bonds half made, tried to climb from 18 of them to saddles, and drove the bonds from 10 other starts, and found 24 paths, repeats included. 6 of the lowest paths were then tried in DFT. The record gives one that runs downhill from the gas if there is one, and otherwise the lowest, preferring those without side reactions. Each saddle has a negative curvature in DFT, and was followed down on both sides. A lower path, or another reaction altogether, may exist. Any barrier between the gas and the path's start wasn't searched for in DFT. Beside those counts, a second search from 36 new starts, with another learned potential, offered DFT two further paths. The path that is given came from it. The lowest product was also sought by a second search, from new starts.", "clusters": "A value “on a cluster” is the slab's in HSE06-D3(BJ), plus the named method's less HSE06-D3(BJ)'s on H9N3OSi, which is cut from each structure around the reacting atoms, with H on its 5 cut bonds. A gas is its own cluster. Those runs are PySCF's, all-electron and scalar-relativistic (X2C), with density fitting and no counterpoise correction. The functionals are in x2c-TZVPPall with added diffuse functions, and the VV10 and rVV10 terms are evaluated on densities that were converged without them. CCSD(T) is on restricted Hartree–Fock orbitals in x2c-TZVPPall, with a frozen core, and without the empty natural orbitals that MP2 and HSE06 hardly fill. MP2 adds those orbitals and the step to x2c-QZVPPall with diffuse functions, without extrapolating. Whatever the cluster leaves out, such as most of a molecule's binding by dispersion, stays the hybrid's. As a test of the cut, the change from r²SCAN+rVV10 to HSE06-D3(BJ) in the barrier differs by 0.07 eV between cluster and slab, or 4% of that value. In six steps of deposition, ωB97M-V's values on a cluster lay a mean 0.07 eV (6%) from its values on the whole slab in our DFT code, mostly binding more, and 0.19 eV (25%) for one adsorption.", "zero_point_terms": "They are harmonic, from the vibrations of 9 atoms at and around the reacting bonds, with all the others held. DFT's are from central differences of 0.03 Å, which soften the turning of an X–H, so that a free H₂'s or HF's reads up to about 200i cm⁻¹. "}, "known_errors": ["Where 17 saddles from the same search were set against experiments, mostly for small molecules on silicon and metals, r²SCAN+rVV10's energy from the gas was off by 0.38 eV on average (70% of their mean size), and too low in 16. Against seven measured activation energies of eliminations from silanes, halodisilanes and germanes in the gas, r²SCAN+rVV10 with zero-point terms was off by 0.18 eV on average (8%), and missed our mark on the changes between like reactions (0.28 eV off, or about 100% of their mean size). On those molecules ωB97M-V (7%) and CCSD(T) (5%) met our marks. The highest step of one atom's removal didn't predict the measured activation energies of eight whole etches of Si and SiO₂, and missed our mark. Three of those, all by halogens or their atoms, had a stage for which no path to a stable product was found, and the other five were off by 0.8 eV on average (about 80%). These checks, and any counts of repeated searches, are from calculations in our DFT code, another code. The quickest 26 of 28 steps that were searched afresh in both codes had the same sort of outcome, though in one a search found only a part of the path. Their r²SCAN+rVV10 barriers and other energies differed by a mean 0.018 eV (under 2%), and by at most 0.05 eV but for two reaction energies (0.13 and 0.28 eV), whose searches probably found different products. The other 2 weren't compared.", "In a random 44 steps with a whole barrier, a harder search from another seed moved that by a mean 0.04 eV (3%), and lowered no highest saddle by over 0.05 eV, but in two it found only a barrier 0.3 or 0.5 eV (5 or 48%) higher. Of eight with a partial or stray path, it lowered one by 1.05 eV (75% of those barriers' mean). Of 11 with no barrier, it gave a saddle in one. ", "Energies are electronic ones, extrapolated to no smearing, with no zero-point, thermal or entropy terms and no spin–orbit coupling. They hold for this slab and coverage, and the slab's size wasn't varied for this case."], "doubts": ["The crystal's own narrow channels run straight through the slab, to its held back."], "reacting_bonds": {"mechanism_searched": "The reacting Si atom gains OH, and the H atom from which it parts gains H.", "site_and_mechanism": "directly", "bonds_to_form": ["Si85–O142", "H133–H143"], "bonds_to_break": ["O142–H143", "Si85–H133"]}, "outcome": "One saddle was found on the path.", "values": [{"quantity": "barrier", "definition": "The energy of the saddle less that of the path's start.", "eV": {"r²SCAN+rVV10": 1.72, "CCSD(T) on a cluster": 1.93, "HSE06-D3(BJ)": 1.79, "rev-vdW-DF2": 1.67, "RPBE": 1.84, "ωB97M-V on a cluster": 1.83}, "agreement": "The slab's 3 methods with dispersion span 0.12 eV, or 7% of r²SCAN+rVV10's value.", "zero_point_term_to_add_eV": {"r²SCAN+rVV10": -0.13}}, {"quantity": "saddle's energy from the gas", "definition": "The energy of the saddle less that of the reactants apart. It's negative where the saddle lies below the gas's level.", "eV": {"r²SCAN+rVV10": 1.3, "CCSD(T) on a cluster": 1.57, "HSE06-D3(BJ)": 1.41, "rev-vdW-DF2": 1.3, "RPBE": 1.88, "ωB97M-V on a cluster": 1.46}, "agreement": "The slab's 3 methods with dispersion agree on the sign, and span 0.11 eV, or 8% of r²SCAN+rVV10's value. RPBE, without dispersion, has the same sign as r²SCAN+rVV10.", "zero_point_term_to_add_eV": {"r²SCAN+rVV10": -0.04}}, {"quantity": "reverse barrier", "definition": "The energy of the saddle less that of the path's end.", "eV": {"r²SCAN+rVV10": 2.45, "CCSD(T) on a cluster": 2.66, "HSE06-D3(BJ)": 2.42, "rev-vdW-DF2": 2.36, "RPBE": 2.59, "ωB97M-V on a cluster": 2.55}, "agreement": "The slab's 3 methods with dispersion span 0.09 eV, or 4% of r²SCAN+rVV10's value.", "zero_point_term_to_add_eV": {"r²SCAN+rVV10": 0.06}}, {"quantity": "largest rise", "definition": "Each method's own largest rise from one state to a later one, between the reactants and the products, among the states that it calculated. In r²SCAN+rVV10 it's from the path's start to the saddle.", "eV": {"r²SCAN+rVV10": 1.72, "CCSD(T) on a cluster": 1.93, "HSE06-D3(BJ)": 1.79, "rev-vdW-DF2": 1.67, "RPBE": 1.88, "ωB97M-V on a cluster": 1.83}, "agreement": "The slab's 3 methods with dispersion span 0.12 eV, or 7% of r²SCAN+rVV10's value.", "zero_point_term_to_add_eV": {"r²SCAN+rVV10": -0.13}}, {"quantity": "adsorption energy", "definition": "The energy of the path's start less that of the reactants apart. It's negative where the gas binds, before it reacts. Only places near the reacting sites were searched.", "eV": {"r²SCAN+rVV10": -0.42, "CCSD(T) on a cluster": -0.36, "HSE06-D3(BJ)": -0.38, "rev-vdW-DF2": -0.37, "RPBE": 0.04, "ωB97M-V on a cluster": -0.37}, "agreement": "The slab's 3 methods with dispersion agree on the sign, and span 0.05 eV, or 12% of r²SCAN+rVV10's value. RPBE, without dispersion, has the opposite sign to r²SCAN+rVV10.", "zero_point_term_to_add_eV": {"r²SCAN+rVV10": 0.08}}, {"quantity": "reaction energy", "definition": "The energy of the products apart less that of the reactants apart. It's negative where the step releases energy. The surface after was relaxed from this path's end, and may not be in its lowest form.", "eV": {"r²SCAN+rVV10": -1.09, "CCSD(T) on a cluster": -1.02, "HSE06-D3(BJ)": -0.94, "rev-vdW-DF2": -1.0, "RPBE": -0.72, "ωB97M-V on a cluster": -1.02}, "agreement": "The slab's 3 methods with dispersion agree on the sign, and span 0.15 eV, or 14% of r²SCAN+rVV10's value. RPBE, without dispersion, has the same sign as r²SCAN+rVV10.", "zero_point_term_to_add_eV": {"r²SCAN+rVV10": -0.15}}, {"quantity": "reaction energy to the lowest product found", "definition": "The same equation's energy, to the lowest product of a separate search over sites and conformers, which a learned potential proposed and DFT relaxed. No path to that product was calculated. This case's series take this value. Its route or site: directly. In it Si85 is bonded to O142, N99, N94 and N79; O142 is bonded to H144 and Si85.", "eV": {"r²SCAN+rVV10": -1.21, "HSE06-D3(BJ)": -1.06, "rev-vdW-DF2": -1.12, "RPBE": -0.84}, "agreement": "The slab's 3 methods with dispersion agree on the sign, and span 0.15 eV, or 12% of r²SCAN+rVV10's value. RPBE, without dispersion, has the same sign as r²SCAN+rVV10."}, {"quantity": "reaction energy before anything leaves", "definition": "The energy of the path's end less that of the reactants apart.", "eV": {"r²SCAN+rVV10": -1.15, "CCSD(T) on a cluster": -1.09, "HSE06-D3(BJ)": -1.02, "rev-vdW-DF2": -1.06, "RPBE": -0.71, "ωB97M-V on a cluster": -1.09}, "agreement": "The slab's 3 methods with dispersion agree on the sign, and span 0.13 eV, or 11% of r²SCAN+rVV10's value. RPBE, without dispersion, has the same sign as r²SCAN+rVV10.", "zero_point_term_to_add_eV": {"r²SCAN+rVV10": -0.11}}, {"quantity": "desorption energy of what leaves", "definition": "The energy of the products apart less that of the path's end. It includes the surface's relaxation afterwards, and no barrier to it was searched for.", "eV": {"r²SCAN+rVV10": 0.06, "CCSD(T) on a cluster": 0.07, "HSE06-D3(BJ)": 0.08, "rev-vdW-DF2": 0.06, "RPBE": -0.01, "ωB97M-V on a cluster": 0.07}, "agreement": "The slab's 3 methods with dispersion agree on the sign, and span 0.02 eV.", "zero_point_term_to_add_eV": {"r²SCAN+rVV10": -0.04}}], "rate_constants": {"about": "log₁₀ of rates in s⁻¹ over one saddle at one site, by harmonic transition-state theory. Each takes its method's energies, and r²SCAN+rVV10's quantum vibrations of the atoms that the zero-point terms cover, with those under 50 cm⁻¹ raised to that. The spread is that of the methods with dispersion. It isn't the whole error, since tunnelling, other paths, anharmonic motion and the other atoms' entropy are left out. None is given where a barrier is too low for the theory, or from a molecule that the method binds by under 3kT. They haven't been checked against measurements, and aren't rates of growth or etching.", "tables": [{"of": "From the gas over the saddle. It's for a free site and an ideal gas at 1 Torr, and holds while adsorbed molecules mostly desorb again. None is given where they would mostly fill the site.", "rates": [{"celsius": 25, "log10_per_second": {"r²SCAN+rVV10": -19.2, "CCSD(T) on a cluster": -23.8, "HSE06-D3(BJ)": -20.9, "rev-vdW-DF2": -19.2, "RPBE": -28.9, "ωB97M-V on a cluster": -21.9}, "spread_in_decades": 4.6}, {"celsius": 250, "log10_per_second": {"r²SCAN+rVV10": -10.4, "CCSD(T) on a cluster": -13.0, "HSE06-D3(BJ)": -11.4, "rev-vdW-DF2": -10.4, "RPBE": -15.9, "ωB97M-V on a cluster": -12.0}, "spread_in_decades": 2.6}, {"celsius": 600, "log10_per_second": {"r²SCAN+rVV10": -5.6, "CCSD(T) on a cluster": -7.2, "HSE06-D3(BJ)": -6.2, "rev-vdW-DF2": -5.6, "RPBE": -8.9, "ωB97M-V on a cluster": -6.6}, "spread_in_decades": 1.6}]}, {"of": "From the path's start over the saddle. The molecule can desorb instead, so this doesn't rank gases by how readily they react.", "rates": [{"celsius": 25, "log10_per_second": {"r²SCAN+rVV10": -15.2, "CCSD(T) on a cluster": -18.7, "HSE06-D3(BJ)": -16.3, "rev-vdW-DF2": -14.3, "RPBE": null, "ωB97M-V on a cluster": -17.1}, "spread_in_decades": 4.4}, {"celsius": 250, "log10_per_second": {"r²SCAN+rVV10": -3.9, "CCSD(T) on a cluster": -5.9, "HSE06-D3(BJ)": -4.5, "rev-vdW-DF2": -3.4, "RPBE": null, "ωB97M-V on a cluster": -5.0}, "spread_in_decades": 2.5}, {"celsius": 600, "log10_per_second": {"r²SCAN+rVV10": 2.1, "CCSD(T) on a cluster": 0.9, "HSE06-D3(BJ)": 1.7, "rev-vdW-DF2": 2.4, "RPBE": null, "ωB97M-V on a cluster": 1.4}, "spread_in_decades": 1.5}]}]}, "states": {"about": "All of these are r²SCAN+rVV10's, unless a key names another method. An atom's number is its place in the cell, and a bonded neighbour is any atom within about 1.3 times the sum of the covalent radii, which at a saddle can be a mere contact. Energies count from the surface before the step, with any arriving gas far away. An imaginary wavenumber is from DFT's curvature along a direction that the optimiser's model gave, so its size is roughly a lower limit. Stiff vibrations are the harmonic ones above 1300 cm⁻¹, of the atoms around the reacting bonds alone. A slab's gap and edges are those of the whole thin slab at its k-points, surface states and underside included, so they aren't the material's own. Where a molecule has no bound empty level, its LUMO is a state of its box. The dipole is the whole cell's, and is positive where its positive end is on top. Bader's charges are from VASP's smooth valence density, in basins that critic2 found, and in tests lay up to 0.23 e from those of our DFT code (about 6% of Si's, and 10% of H's). ", "in_order": [{"state": "the surface before the step", "is": "a minimum", "lengths_Å": {"Si85–H133": 1.48}, "stiff_vibrations_per_cm": [2218, 3538], "bonded_neighbours_Å": {"Si85": "H133 1.48, N99 1.71, N94 1.73, N79 1.73", "H133": "Si85 1.48"}, "bader_charges_e": {"Si85": 2.99, "H133": -0.68}, "gap_eV": {"r²SCAN+rVV10": 4.51, "HSE06-D3(BJ)": 4.91}, "band_edges_from_the_vacuum_eV": {"r²SCAN+rVV10": {"highest_filled": -5.15, "lowest_empty": -0.64}, "HSE06-D3(BJ)": {"highest_filled": -5.74, "lowest_empty": -0.83}}, "dipole_e_Å": -0.03}, {"state": "the arriving gas", "is": "a molecule of H₂O", "lengths_Å": {"O142–H143": 0.96}, "stiff_vibrations_per_cm": [1629, 3778, 3882], "bonded_neighbours_Å": {"O142": "H143 0.96, H144 0.96", "H143": "O142 0.96"}, "bader_charges_e": {"O142": -1.25, "H143": 0.62}, "homo_lumo_gap_eV": {"r²SCAN+rVV10": 7.19, "HSE06-D3(BJ)": 7.95}}, {"state": "the path's start", "is": "a minimum", "energy_eV": -0.42, "lengths_Å": {"Si85–O142": 3.94, "H133–H143": 2.85, "O142–H143": 0.96, "Si85–H133": 1.47}, "stiff_vibrations_per_cm": [1628, 2257, 3524, 3544, 3828], "bonded_neighbours_Å": {"Si85": "H133 1.47, N99 1.71, N94 1.73, N79 1.73", "H133": "Si85 1.47", "O142": "H143 0.96, H144 0.98", "H143": "O142 0.96"}, "bader_charges_e": {"Si85": 2.99, "H133": -0.67, "O142": -1.3, "H143": 0.63, "sum over the atoms from the gas": -0.02}, "gap_eV": {"r²SCAN+rVV10": 4.47, "HSE06-D3(BJ)": 4.87}, "dipole_e_Å": 0.07}, {"state": "the saddle", "is": "a saddle", "energy_eV": 1.3, "lengths_Å": {"Si85–O142": 1.82, "H133–H143": 1.14, "O142–H143": 1.12, "Si85–H133": 1.77}, "angles_deg": {"H143–O142–Si85": 75, "H133–Si85–O142": 71, "O142–H143–H133": 135, "Si85–H133–H143": 77}, "imaginary_wavenumber_per_cm": 1093, "stiff_vibrations_per_cm": [1371, 1636, 2058, 2244, 3542], "bonded_neighbours_Å": {"Si85": "N99 1.72, N94 1.74, N79 1.80, H133 1.77, H143 1.87, O142 1.82", "H133": "Si85 1.77", "O142": "H144 1.06, H143 1.12, Si85 1.82", "H143": "O142 1.12, Si85 1.87"}, "bader_charges_e": {"Si85": 3.08, "H133": -0.59, "O142": -1.42, "H143": 0.53}, "gap_eV": {"r²SCAN+rVV10": 4.54, "HSE06-D3(BJ)": 4.96}, "dipole_e_Å": -0.13}, {"state": "the path's end", "is": "a minimum", "energy_eV": -1.15, "lengths_Å": {"Si85–O142": 1.66, "H133–H143": 0.75, "O142–H143": 3.12, "Si85–H133": 3.73}, "stiff_vibrations_per_cm": [3538, 3825, 4356], "bonded_neighbours_Å": {"Si85": "O142 1.66, N99 1.70, N79 1.72, N94 1.72", "H133": "H143 0.75", "O142": "H144 0.96, Si85 1.66", "H143": "H133 0.75"}, "bader_charges_e": {"Si85": 3.13, "H133": 0.0, "O142": -1.45, "H143": 0.0}, "gap_eV": {"r²SCAN+rVV10": 4.5, "HSE06-D3(BJ)": 4.9}, "dipole_e_Å": 0.1}, {"state": "the surface after the step", "is": "a minimum", "lengths_Å": {"Si85–O142": 1.66}, "stiff_vibrations_per_cm": [3538, 3825], "bonded_neighbours_Å": {"Si85": "O142 1.66, N99 1.70, N94 1.72, N79 1.72", "O142": "H144 0.96, Si85 1.66"}, "bader_charges_e": {"Si85": 3.13, "O142": -1.46}, "gap_eV": {"r²SCAN+rVV10": 4.43, "HSE06-D3(BJ)": 4.83}, "band_edges_from_the_vacuum_eV": {"r²SCAN+rVV10": {"highest_filled": -5.02, "lowest_empty": -0.59}, "HSE06-D3(BJ)": {"highest_filled": -5.61, "lowest_empty": -0.78}}, "dipole_e_Å": 0.08}, {"state": "the leaving gas", "is": "a molecule of H₂", "lengths_Å": {"H133–H143": 0.74}, "stiff_vibrations_per_cm": [4386], "bonded_neighbours_Å": {"H133": "H143 0.74", "H143": "H133 0.74"}, "bader_charges_e": {"H133": 0.0, "H143": 0.0}, "homo_lumo_gap_eV": {"r²SCAN+rVV10": 10.87, "HSE06-D3(BJ)": 11.46}}]}, "structures": {"about": "Positions in Å of the reacting groups and the atoms that hold them, with the vacuum along +z. The minima and saddles are r²SCAN+rVV10's. The slab is periodic in its plane, so two bonded atoms may be printed a cell apart.", "the path's start": "N79 2.01 1.40 11.54; Si85 1.55 2.18 13.01; N94 2.20 3.78 13.14; N99 -0.15 2.36 12.95; H133 1.96 1.39 14.19; O142 4.32 0.03 14.81; H143 4.12 0.31 15.71; H144 4.23 0.84 14.27", "the saddle": "N79 1.98 1.41 11.59; Si85 1.54 2.19 13.16; N94 2.23 3.79 13.12; N99 -0.16 2.32 12.94; H133 1.12 2.29 14.88; O142 2.78 1.26 14.12; H143 2.13 1.76 14.89; H144 3.69 1.70 13.81", "the path's end": "N79 1.98 1.39 11.55; Si85 1.55 2.22 13.00; N94 2.19 3.81 13.17; N99 -0.15 2.37 12.94; H133 0.02 3.24 16.25; O142 2.05 1.35 14.32; H143 -0.15 2.52 16.21; H144 2.15 1.91 15.10"}, "run_times": ["search for the step's paths with the learned potential PET-MAD and D3(BJ) (144 atoms): 2,688 s on 16 vCPUs (AMD EPYC).", "starts for a second search with the learned potential PET-MAD and D3(BJ) (144 atoms): 565 s on 8 vCPUs (AMD EPYC).", "searches for saddles and their ends with a learned potential, and not DFT (144 atoms): 46 s on one shared H100.", "single points on a second search's paths with the learned potential PET-MAD and D3(BJ) (144 atoms): 141 s on 4 vCPUs (AMD EPYC).", "search for the lowest product with the learned potential PET-MAD and D3(BJ) (144 atoms): 320 s on 16 vCPUs (Intel Xeon).", "first guesses at the step's saddles with the learned potential PET-MAD and D3(BJ) (144 atoms): 327 s on 16 vCPUs (Intel Xeon).", "relaxations with a learned potential, and not DFT (142 atoms): 30 s on one shared H100.", "checks of the proposed structures with the learned potential PET-MAD and D3(BJ) (144 atoms): 43 s on 8 vCPUs (Intel Xeon).", "single points of a molecule or a capped cluster in HSE06-D3(BJ), ωB97M-V, r²SCAN+rVV10, in a triple-zeta basis, in PySCF, 7 runs (2 to 14 atoms): 5 to 71 s each on 8 vCPUs (AMD EPYC).", "CCSD(T) of a molecule or a capped cluster in a triple-zeta basis, with MP2 in a quadruple-zeta one, in PySCF, 7 runs (2 to 14 atoms): 3 to 77 s each on 8 vCPUs (AMD EPYC)."]}